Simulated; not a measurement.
{"formula": "Rb3Ca2PaSe6", "space_group": "C2/m", "property": "refractive index and optical absorption", "method": {"name": "r²SCAN+rVV10 by independent particles, moved to HSE06's gap, without excitons, local fields, phonons or spin–orbit coupling", "program": "dft", "known_error": "In our tests on 54 crystals with direct gaps over 1.2 eV, it missed the refractive index measured below the gap by 3% on average, while Abbe numbers were about a quarter too high, and absorption near the edge was often only half the measured."}, "notes": ["If p, d or f levels of Pa form a band edge, spin–orbit coupling mixes them, which can brighten a weak or forbidden transition, though not one that parity forbids, and can shrink the spread between polarisations. r²SCAN+rVV10 misplaces the f levels of Pa, so the transitions from or to them are unreliable.", "The onsets share the error of HSE06's gap. In our three tests on gaps that end in an empty f level, HSE06 without spin–orbit coupling lay 0 to 1.1 eV above the measured optical gap.", "Coordinates of k are in the reciprocal axes of the conventional cell.", "The remaining notes are on the crystal's structure and ground state.", "Few compounds of Pa have been made, so a missing competing phase is likelier than usual.", "The gap in r²SCAN+rVV10 is typically 20 to 30% too narrow, by our tests.", "With spin–orbit coupling a gap in r²SCAN+rVV10 is usually too narrow, so it needn't be nearer the real one than the gap without."], "caution": "Some of these results are doubtful; see the notes after them.", "values": {"refractive_index_at_long_wavelengths": 2.16, "electronic_permittivity": 4.68, "refractive_index_at_589_nm": 2.29, "refractive_index_at_589_nm_by_polarisation": {"perpendicular to the ab plane": 2.23, "along b": 2.31, "along a": 2.32}, "birefringence_at_long_wavelengths": 0.065, "birefringence_at_589_nm": 0.091, "abbe_number": 11, "onset_of_direct_absorption_at_1_per_μm_eV": 3.1, "onset_above_band_gap_eV": 0.03, "onset_of_direct_absorption_at_10_per_μm_eV": 3.37, "direct_absorption_at_589_nm_per_μm": 0, "efficiency_of_an_ideal_solar_cell_0.5_μm_thick_by_direct_absorption_percent": 3.0}, "structure": {"cell": {"a": 7.386, "b": 12.78, "c": 8.236, "beta": 107.31}, "sites": [["Rb", "2a", 0, 0, 0], ["Rb", "4g", 0, 0.3268, 0], ["Ca", "4h", 0, 0.166, 0.5], ["Pa", "2d", 0, 0.5, 0.5], ["Se", "4i", 0.2529, 0, 0.7002], ["Se", "8j", 0.2233, 0.3425, 0.6975]], "relaxed_in": "r²SCAN+rVV10", "starting_structure": "a calculated one from the Alexandria database"}, "ground_state": {"method": "r²SCAN+rVV10", "program": "dft", "energy_above_hull_meV_per_atom": 0, "magnetic_order": "none"}, "notes_on_the_results": {"notes": ["Every transition is moved up by 1.01 eV, which makes the least direct gap 3.07 eV, as in HSE06. That is also its band gap.", "The transition across r²SCAN+rVV10's least direct gap, at the zone-boundary point k = (0, 1, 0.5), is weak: its Kane energy 2|p|²/m is 0.03 eV, as a mean over polarisations. The first transition at that point whose mean Kane energy is 1 eV or more lies 2.06 eV higher.", "Some polarisation reaches 1 per μm at 3.08 eV, and at 3.35 eV all of them do, a spread of 0.26 eV. The first polarisation lies along b and the last nearly perpendicular to the ab plane, 90° apart. In between, the strongest absorption falls back to 0.76 per μm, at 3.21 eV.", "Up to 10 eV, the mean ε₂, smoothed by 0.1 eV, has peaks of 4.4 at 3.8 eV, 6.9 at 5.5 eV and 5.9 at 8.5 eV.", "Sunlight (AM1.5G) offers 1.5 mA/cm² above the band gap of 3.07 eV, of which a film 500 nm thick on a mirror, with no reflection at its front, absorbs 1.2. With only the radiative loss of a perfect absorber with that gap, a film's efficiency would be 3.0%.", "Spin–orbit coupling, which is left out, narrows the least direct gap by 0.14 eV, and may move the onsets by as much."]}, "run_times": {"this_property": ["HSE06 single point with band energies (12 atoms, 3×3×3 k-mesh, bands at 6 k-points): 2.1 min on 16 vCPUs (AMD EPYC).", "r²SCAN+rVV10 single point with independent-particle optics (12 atoms, 48 k-points, 165 bands, k·p interpolation between the k-points): 2.7 min on 4 vCPUs (Intel Xeon).", "r²SCAN+rVV10 single point with independent-particle optics (12 atoms, 48 k-points, 1 k-point for the optics, 46 empty bands): 69 s on 4 vCPUs (Intel Xeon).", "Together these used 50 vCPU-minutes."]}}